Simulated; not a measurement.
{"formula": "Mg2TiNbN4", "space_group": "P2/m", "property": "optical response and colour of a metal", "method": {"name": "r²SCAN", "program": "dft", "known_error": "In our tests on 21 metals, its reflectance near 633 nm missed the measured one by 4 percentage points in the median, but by 19 to 28 in copper, TiN and AuAl₂, and in an earlier test by 38 in VN."}, "notes": ["The spectrum is that of independent particles, without local fields or spin–orbit coupling. The free electrons' damping isn't calculated, but taken as 0.1 eV. The transitions between bands are smeared by 0.1 eV, and their lifetimes, which would smooth peaks and dips, are left out.", "A reflectance is a flat surface's at normal incidence, and the colour is that of its mirror reflection in daylight. They and ε are means over polarisations. The film is free-standing and has that mean ε, and the sunlight is AM1.5G. The sphere is far smaller than the wavelength, and a value for a range is a mean over photon energy.", "The lowest plasmon is taken as the first energy at which ε₁ rises through zero with an ε₂ under 2, or under 5 if that zero is sharp. The strongest peak of energy loss can lie far higher."], "structure": {"cell": {"a": 5.261, "b": 3.037, "c": 5.356, "beta": 108.95}, "sites": [["Mg", "1a", 0, 0, 0], ["Mg", "1e", 0.5, 0.5, 0], ["Ti", "1f", 0, 0.5, 0.5], ["Nb", "1g", 0.5, 0, 0.5], ["N", "2m", 0.2432, 0, 0.7341], ["N", "2n", 0.2505, 0.5, 0.2602]], "relaxed_in": "r²SCAN", "starting_structure": "a calculated one from the Alexandria database"}, "values": {"unscreened_plasma_energy_of_free_electrons_eV": 4.08, "least_unscreened_plasma_energy_over_polarisations_eV": 2.84, "polarisation_of_plasmon_and_onset": "in the direction in which the crystal conducts best", "lowest_plasmon_eV": 1.48, "interband_onset_eV": 2.0, "width_of_clear_window_above_plasmon_eV": 0.52, "reflectance_percent": {"450 nm": 37, "550 nm": 28, "633 nm": 22, "650 nm": 20}, "permittivity_at_633_nm": {"ε1": 7.5, "ε2": 0.71}, "interband_ε2": {"0.5 eV": 2.4, "0.75 eV": 1.7, "1 eV": 0.34, "1.25 eV": 0.13, "1.5 eV": 0.16, "2 eV": 0.76, "3 eV": 11, "5 eV": 5.5}, "colour_CIELAB": {"L*": 60, "a*": -3, "b*": -12, "C*": 12}, "sunlight_absorbed_by_an_opaque_piece_percent": 62, "daylight_through_a_10_nm_film_percent": 63, "width_of_hyperbolic_range_eV": 0.32, "absorption_of_a_small_sphere_in_water_um2_per_um3": {"400 to 700 nm": 6.9, "700 to 1350 nm": 14}, "mean_interband_ε2_from_800_to_2500_nm": 0.94}, "ground_state": {"method": "r²SCAN", "program": "dft", "energy_above_hull_meV_per_atom": 42, "magnetic_order": "none"}, "notes_on_the_results": {"notes": ["The free electrons' plasma energy is 4.08 eV (4.8 along b, 4.3 along a and 2.8 perpendicular to the ab plane). The plasmon is given for light polarised in the direction in which the crystal conducts best. With the transitions between bands, the lowest plasmon lies at 1.48 eV, where that polarisation's ε₁ rises through zero and ε₂, with the free electrons' part, is 0.90.", "Up to 8 eV, the mean ε₂ of the transitions between bands has local peaks of 3.3 at 0.6 eV, 11 at 2.9 eV and 9.7 at 6.2 eV. For light polarised in the direction in which the crystal conducts best, the ε₂ of the transitions between bands first reaches 1 at 2.00 eV. It stays under 1 from the plasmon up to 2.00 eV, which is a clear window of 0.52 eV.", "At 633 nm, depending on the polarisation, the reflectance runs from 19 to 24%, a contrast of 5 points.", "Between 0.5 and 5 eV, a small sphere of it in water absorbs with its most prominent peak at 1.24 eV, where its cross-section for each volume is 50 μm² per μm³ and ε is −3.1 + 1.2i for the polarisation that absorbs most. The sphere's plasmon needs ε₁ near −3.5 and a small ε₂.", "From 1.10 eV to 1.42 eV the crystal is hyperbolic: ε₁ is negative for one polarisation and positive for another, and in both larger in size than ε₂. The loss matters least at 1.21 eV, where ε is −5.7 + 1.5i along b and 2.0 + 0.51i perpendicular to the ab plane. Its lower end is set by the positive ε₁, and just beyond it ε is 0.57 + 0.72i perpendicular to the ab plane. Its upper end is set by the negative ε₁, and just beyond it ε is −0.90 + 0.98i along b."]}, "run_times": {"this_property": ["r²SCAN single point with independent-particle optics (8 atoms, 686 k-points, 72 bands, k·p interpolation between the k-points): 64 s on 4 vCPUs (AMD EPYC)."]}}